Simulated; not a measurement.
{"formula": "Ni3Rh2Te8", "space_group": "C2/m", "property": "magnetic ground state among collinear orders", "method": {"name": "r²SCAN", "program": "dft", "known_error": "On metals of V to Ni other than oxides and halides in our tests, it told rightly whether a magnet has a net moment or is an antiferromagnet in 82 of 96, made strong magnets' net moments 14% too large on average, and gave moments to 13 of 22 that have no magnetic order. Its competing phases and elements may have used any of our builds. Put on one zero, their energies agreed within 0.13 meV per atom in nine of ten, but about one magnetic run in fifty ended in another state."}, "notes": ["The moments are spins alone, and a site's is that within a sphere whose radius is about 0.4 of its atom's shortest bond.", "A label such as Ni2 counts that element's sites, in the structure's order.", "The values with spin–orbit coupling rest on a further run, with no atom moved and the spins started along c. All the others leave it out.", "Plain r²SCAN's moments in the antiferromagnetic metals that we tested were about right where the measured ones are large, but 1 to 2 μB too high where those are about 2 μB or less. Plain r²SCAN also gives moments, small or large, to many metals that have no magnetic order."], "caution": "Some of these results are doubtful; see the notes after them.", "values": {"magnetic_order": "antiferromagnetic", "kind_of_order_is_decided_in_this_method": false, "net_moment_μB_per_formula_unit": 0.0, "site_moments_μB": {"Ni2": [0.38, -0.38]}, "with_spin_orbit": {"sizes_of_spin_moments_μB": {"Ni": {"from": 0.0, "to": 0.45}}}, "without_it_on_the_same_k_points": {"sizes_of_spin_moments_μB": {"Ni": {"from": 0.0, "to": 0.44}}}, "list_of_orders": [{"order": "the ground state's order (spins opposed in all of the Ni2–Ni2 pairs at 3.93 Å, all at 4.02 Å, none at 5.51 Å and none at 6.64 Å)", "energy_meV_per_magnetic_atom": -3.2}, {"order": "spins opposed in all of the Ni2–Ni2 pairs at 3.93 Å, none at 4.02 Å, half at 5.51 Å and none at 6.64 Å", "energy_meV_per_magnetic_atom": -2.2}, {"order": "spins opposed in all of the Ni2–Ni2 pairs at 3.93 Å, all at 4.02 Å, none at 5.51 Å and all at 6.64 Å", "energy_meV_per_magnetic_atom": -1.3}, {"order": "spins opposed in all of the Ni2–Ni2 pairs at 3.93 Å, all at 4.02 Å, all at 5.51 Å and all at 6.64 Å", "energy_meV_per_magnetic_atom": -1.1}, {"order": "no moments", "energy_meV_per_magnetic_atom": 0}]}, "structure": {"cell": {"a": 11.015, "b": 7.945, "c": 6.644, "beta": 90.64}, "sites": [["Ni", "2a", 0, 0, 0], ["Ni", "4h", 0, 0.2528, 0.5], ["Rh", "4i", 0.2634, 0, 0.9776], ["Te", "4i", 0.1208, 0, 0.3395], ["Te", "4i", 0.3695, 0, 0.6296], ["Te", "8j", 0.1192, 0.246, 0.8427]], "relaxed_in": "r²SCAN", "starting_structure": "a calculated one from the Alexandria database"}, "ground_state": {"method": "r²SCAN", "program": "dft", "energy_above_hull_meV_per_atom": 77}, "notes_on_the_results": {"notes": ["By their coarse meshes of k-points, the list's energies can be several meV off.", "The magnetic order is undecided, since the lowest states are too close to rank with confidence. The values are for one of them. Spins are opposed in all of the Ni2–Ni2 pairs at 3.93 Å and in all at 4.02 Å. The spins form alternating (010) layers, 4.0 Å apart. Only some starts reach its moments, and DFT often gives such a metal moments that the real one lacks, so this one's may not be real.", "This is the lowest state found from 15 collinear starts. The list's distances and energies, per magnetic atom, are from rougher runs with fewer k-points, on the structure relaxed from parallel spins. With the full k-points, and relaxed only where that promised a gain, this state lies 3.0 meV per magnetic atom below the state without moments. Relaxing this order promised next to no gain, so its structure is the one to which the parallel start relaxed. The atoms that count as magnetic here are 2/3 of the Ni."]}}